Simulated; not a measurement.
{"formula": "RhPd2Pt6", "space_group": "C2/m", "property": "magnetocrystalline anisotropy and orbital moments", "method": {"name": "r²SCAN with spin–orbit coupling, in the projected form, by second variation, summed by tetrahedra, without the spins' canting", "program": "dft", "known_error": "On 20 ferromagnetic metals in our tests, given their measured structures and orders, it had the measured easy direction for 16 and the anisotropy constant within a factor of two for 10, but another order can reverse its sign. r²SCAN has no unique form for spins that can tilt. On 60 random magnets with small cells, in the DFT code but with smearing, older PAW data and coarser k-meshes, the spin–orbit part in its multicollinear form, which we trust less, differed from the projected form's by a median of 21%, and had the other sign for 6."}, "notes": ["The anisotropy field is 2K/M, the magnetic hardness is √(K/μ₀M²), and the bound on the energy product is for a coercivity as large as that field.", "With so heavy an element, second variation can be a third off a self-consistent result.", "The anisotropy is for 0 K, and includes the dipolar energy. We haven't tested the orbital moments against measurements.", "An element's sites are numbered as they come in the structure.", "The remaining notes are on the crystal's structure and ground state.", "The magnetic orders were compared without spin–orbit coupling, which is strong on Rh, and can change which is lowest.", "r²SCAN can give a metal moments that are too large, or that the real one lacks, and can choose the wrong order."], "structure": {"cell": {"a": 14.381, "b": 2.769, "c": 8.328, "beta": 124.9}, "sites": [["Rh", "2a", 0, 0, 0], ["Pd", "4i", 0.3346, 0, 1], ["Pt", "4i", 0.0012, 0, 0.6705], ["Pt", "4i", 0.3329, 0, 0.3323], ["Pt", "4i", 0.3358, 0, 0.6722]], "relaxed_in": "r²SCAN", "starting_structure": "a calculated one from the Alexandria database"}, "values": {"anisotropy_constant_MJ_per_m3": 2.6, "anisotropy_energy_meV_per_magnetic_atom": 2.2, "easy_axis": "[0.36 0 1]", "hard_axis": "b", "direction_is_clear_of_the_k_point_error": true, "anisotropy_field_T": 21, "magnetic_hardness_parameter": 5.71, "bound_on_the_energy_product_kJ_per_m3": 20, "spin_magnetisation_T": 0.32, "orbital_moments_μB": {"spins along [0.36 0 1]": {"Rh": 0.09, "Pd": 0.027, "Pt1": 0.068, "Pt2": 0.076, "Pt3": 0.067}, "spins along [1 0 −0.11]": {"Rh": 0.04, "Pd": 0.004, "Pt1": 0.08, "Pt2": 0.096, "Pt3": 0.075}}}, "ground_state": {"method": "r²SCAN", "program": "dft", "energy_above_hull_meV_per_atom": 21, "magnetic_order": "ferromagnetic"}, "notes_on_the_results": {"notes": ["Spin–orbit coupling is added to the collinear state by second variation. In r²SCAN the spin moments within atomic spheres are Rh 1.12, Pd 0.38, Pt1 0.32, Pt2 0.33, Pt3 0.33 μB. The magnetic atoms are taken to be those of Rh.", "The easiest direction is [0.36 0 1]. Spins along [1 0 −0.11] cost 2.21 meV per magnetic atom more, and along b, the hardest, 3.48. The barrier between the first two is K = 2.60 MJ/m³, to within about 0.20 from the k-points and how they are summed.", "In meV per magnetic atom, the energy along [1 0 −0.11] less that along [0.36 0 1] is made of +1.95 from spin–orbit coupling in second variation with smearing, +0.26 from removing the smearing and +0.00 from the dipolar fields between the atoms (without a sample's shape). Half the change in each element's spin–orbit energy is Rh −0.58, Pd −0.71, Pt +2.56. That splits what two elements cause together equally between them, and would add up to the first part if second order were exact. Here the shares add up to +1.27, which is far from it, so they are at best a rough guide to which element causes the anisotropy.", "Orbital moments are means over a site's atoms, projected on orthogonalised (Löwdin) atomic orbitals, in second variation, and positive where parallel to the atom's spin.", "The dipolar part is summed over the spin density of the run without spin–orbit coupling. It leaves out each atom's field on itself, taking an atom to be all the points that lie nearest to it.", "In its projected form, r²SCAN sees the spin density only along the direction that is being tested, so a tilt of the spins away from that direction has no exchange field. Symmetry lets the spins cant when they lie along some of these directions. The projected form leaves out the energy of that canting, which can exceed the whole anisotropy, and reverse its sign.", "The moments in this calculation differ from the ground state's by up to 0.14 μB, so it may be in another electronic state, with another anisotropy.", "The finest k-mesh has 10,125 points. The directions' energies are summed on it by tetrahedra, which have no smearing but converge more slowly with the k-mesh. The density, the spin and orbital moments and the elements' shares have a Gaussian smearing of 0.1 eV. The PAW data and the cutoff, of 627 eV, are the defaults of the DFT code."]}, "run_times": {"this_property": ["r²SCAN single point (9 atoms, 375 k-points, spin-polarised): 97 s on 8 vCPUs (Intel Xeon).", "NumPy and SciPy, dipolar sum over the spin density: 10 s on 8 vCPUs (Intel Xeon).", "r²SCAN single point with force-theorem magnetic anisotropy, continued from the converged state, 2 runs (9 atoms, 375 k-points, spin-polarised): 14 min (3,000-point k-mesh for the non-self-consistent bands) and 36 min (10,125-point k-mesh for the non-self-consistent bands) on 8 vCPUs (Intel Xeon).", "Together these used 6.9 vCPU-hours."]}}